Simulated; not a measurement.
{"material": "amorphous Ga₂₉As₂₁Ge₁₁Se₃₉", "family": "infrared chalcogenide glasses", "design": {"base": "Se", "second": "As", "second_percent": 21, "third": "Ge", "third_percent": 11, "fourth": "Ga", "fourth_percent": 29}, "nominal_atomic_percent": {"As": 21.0, "Ga": 29.0, "Ge": 11.0, "Se": 39.0}, "method": "One cell of this glass, which learned potentials quenched from the melt and DFT then relaxed. One cell's values scatter about the glass's. The melts were cooled under a load, which was chosen to bring six trial glasses near their measured densities. So fast a quench leaves more disorder than a real glass has, and the composition may really crystallise or unmix. VASP then calculated the cells in r²SCAN+rVV10 at one k-point, without spin. A cell counts as relaxed if no force is over 0.15 eV/Å. A learned potential proposes how the ions follow a strain or a field, and directions in which it slides are pinned. That can leave one cell's modulus a fifth too high. The moduli are Voigt's averages, an upper bound. Neighbours are counted within 0.4 Å of the sum of their covalent radii but not across four-membered rings, and their means are over the atoms. The mean bond length averages each kind of bond's median. The formation energy is from the elements' crystals and molecules, whose runs had their own cutoff and k-meshes, with no correction. The electrons' responses are plain r²SCAN's. The spectrum is of independent electrons on a finer mesh, with the empty bands raised by HSE06's shift. Tauc's line is fitted where α is 100,000 to 400,000 per cm. The index is at 1550 nm, from that spectrum alone. The index leaves out the defects' absorption, below the Tauc gap or under 0.25 eV in r²SCAN. A nearly gapless cell's index can be a fifth from the others'.", "check_against_measurements": {"summary": "Against measurements on chalcogenide films and glasses, this method's mean error, and its root-mean-square error in a change, were: density 3% low and 4% (32 cases, and 1 with no value); Young's modulus 14% low and 20% (32 cases); index 7% high and 11% (18 cases); dielectric constant κ 4% high and 24% (8 cases, and 2 with no value); Tauc gap 22% low and 29% (27 cases). Over amorphous materials of all sorts, they were 1% high and 2% for 50 bond lengths, and 1% high and 13% for 53 coordination numbers. Between like materials the Tauc gap did no better than predicting no change. There were too few cases to judge dielectric constant κ. No formation energy or thermal conductivity was compared.", "properties": {"density": {"bar": "met", "least_change_taken_as_resolved": "10%"}, "Young's modulus": {"bar": "missed, with an error in a change of 20%, against a bar of 13% and 44% for predicting no change", "least_change_taken_as_resolved": "22%"}, "refractive index": {"bar": "missed, with an error in a change of 11%, against a bar of 3.5% and 22% for predicting no change", "least_change_taken_as_resolved": "13%"}, "mean bond length": {"bar": "missed, with an error in a change of 2.7% among films, against a bar of 2% and 22% for predicting no change", "least_change_taken_as_resolved": "4%"}, "mean coordination number": {"bar": "missed, with an error in a change of 13% (15% among films), against a bar of 10% and 69% for predicting no change", "least_change_taken_as_resolved": "17%"}}, "failed": {"Tauc gap, between like materials": "an error in a change of 29%, against a bar of 9% and 24% for predicting no change"}}, "atoms_in_the_cell": {"As": 21, "Ga": 29, "Ge": 11, "Se": 39}, "density_g_per_cm3": 4.962, "youngs_modulus_gpa": 50.143, "mean_coordination": 3.28, "mean_bond_length_angstrom": 2.461, "formation_energy_ev_per_atom": -0.346, "static_dielectric_constant": 14.452, "refractive_index": 3.095, "tauc_gap_ev": 1.262, "bulk_modulus_gpa": 35.68, "shear_modulus_gpa": 19.807, "electronic_dielectric_constant": 9.154, "hse06_gap_between_levels_at_gamma_ev": 1.312, "failures": [], "structure_from_the_learned_potential": {"cubic_cell_side_angstrom": 13.594, "positions_angstrom": {"As": [[4.739, 12.544, 13.09], [12.748, 12.271, 0.767], [6.367, 3.09, 7.305], [11.108, 0.858, 5.56], [6.925, 13.236, 9.409], [4.513, 3.501, 3.761], [9.343, 13.069, 8.889], [2.282, 7.118, 3.688], [4.775, 9.977, 5.054], [1.006, 13.309, 4.387], [2.587, 8.851, 5.377], [7.532, 10.929, 6.088], [4.148, 11.722, 6.736], [3.345, 7.831, 7.507], [3.124, 5.416, 7.337], [7.344, 1.306, 5.949], [2.426, 13.502, 10.228], [9.426, 1.442, 7.284], [6.969, 9.775, 8.146], [0.144, 3.525, 4.837], [0.913, 1.269, 11.638]], "Ga": [[4.965, 10.867, 1.264], [9.881, 10.504, 6.03], [6.757, 12.101, 11.723], [12.945, 8.697, 7.776], [8.096, 1.572, 0.71], [5.882, 3.512, 12.202], [11.266, 8.721, 2.908], [13.182, 2.219, 9.867], [1.838, 8.402, 11.329], [7.42, 5.348, 7.356], [10.425, 1.996, 3.505], [3.441, 13.303, 5.017], [0.801, 4.983, 6.68], [2.139, 3.436, 3.17], [2.593, 8.586, 1.777], [0.229, 5.71, 10.54], [1.238, 11.171, 0.188], [0.594, 12.315, 9.147], [10.307, 0.346, 11.077], [6.308, 2.059, 9.503], [4.01, 5.148, 9.609], [13.279, 11.357, 5.063], [4.297, 0.64, 1.282], [7.277, 7.098, 11.415], [10.564, 6.274, 5.748], [9.619, 5.446, 2.059], [4.3, 3.644, 6.103], [10.678, 4.365, 12.071], [5.681, 6.665, 1.37]], "Ge": [[6.369, 12.835, 7.015], [9.065, 8.606, 9.142], [0.781, 1.521, 6.038], [2.719, 11.781, 11.913], [7.373, 9.598, 11.983], [8.124, 9.408, 0.793], [5.605, 8.371, 6.713], [11.591, 7.636, 13.099], [0.137, 0.449, 2.104], [12.551, 13.314, 12.076], [4.097, 5.71, 2.905]], "Se": [[10.927, 9.986, 8.094], [3.38, 9.946, 10.495], [9.7, 8.378, 4.716], [4.171, 2.88, 10.549], [4.592, 8.625, 0.352], [9.729, 5.62, 7.847], [9.206, 3.788, 0.333], [11.004, 12.162, 4.622], [7.903, 7.245, 2.054], [13.392, 9.625, 3.448], [8.55, 0.763, 2.833], [12.901, 11.274, 10.863], [2.509, 6.012, 11.341], [3.08, 1.559, 6.84], [12.278, 2.317, 1.97], [12.899, 5.058, 12.639], [0.729, 10.689, 7.238], [9.692, 6.526, 11.587], [13.242, 8.036, 10.118], [9.484, 10.165, 11.062], [5.633, 5.842, 12.689], [12.996, 6.973, 6.055], [2.716, 11.014, 2.271], [11.762, 6.531, 1.887], [13.155, 4.365, 8.708], [8.67, 13.3, 12.825], [7.104, 10.887, 2.321], [0.861, 8.714, 13.566], [6.158, 6.357, 9.303], [9.632, 4.426, 4.242], [2.36, 5.036, 1.342], [5.147, 13.588, 3.409], [7.804, 3.16, 10.94], [13.045, 0.632, 7.99], [2.059, 1.673, 1.305], [10.81, 2.659, 10.366], [5.83, 2.529, 0.784], [10.448, 9.887, 0.951], [6.541, 6.558, 5.485]]}}, "structure_relaxed_by_dft": {"cubic_cell_side_angstrom": 13.574, "positions_angstrom": {"As": [[4.75, 12.559, 13.09], [12.71, 12.28, 0.793], [6.328, 3.095, 7.318], [11.073, 0.855, 5.626], [6.872, 13.207, 9.392], [4.517, 3.47, 3.773], [9.292, 13.02, 8.88], [2.311, 7.076, 3.7], [4.778, 9.95, 4.962], [1.005, 13.248, 4.414], [2.57, 8.876, 5.339], [7.494, 10.878, 6.039], [4.132, 11.621, 6.737], [3.296, 7.87, 7.474], [3.075, 5.445, 7.336], [7.288, 1.33, 5.917], [2.406, 13.473, 10.199], [9.363, 1.442, 7.286], [6.927, 9.73, 8.104], [0.14, 3.509, 4.835], [0.943, 1.259, 11.635]], "Ga": [[4.984, 10.857, 1.274], [9.851, 10.477, 6.054], [6.762, 12.086, 11.715], [12.9, 8.647, 7.761], [8.105, 1.568, 0.733], [5.869, 3.537, 12.187], [11.246, 8.739, 2.868], [13.191, 2.235, 9.863], [1.879, 8.396, 11.279], [7.388, 5.342, 7.333], [10.452, 2.065, 3.571], [3.448, 13.246, 5.024], [0.775, 4.975, 6.688], [2.138, 3.45, 3.192], [2.557, 8.579, 1.796], [0.246, 5.687, 10.55], [1.226, 11.167, 0.203], [0.575, 12.253, 9.151], [10.258, 0.347, 11.077], [6.26, 2.053, 9.505], [3.965, 5.112, 9.596], [13.208, 11.312, 5.057], [4.298, 0.662, 1.301], [7.384, 7.089, 11.239], [10.553, 6.308, 5.75], [9.659, 5.466, 2.048], [4.286, 3.693, 6.102], [10.706, 4.323, 12.08], [5.722, 6.648, 1.33]], "Ge": [[6.348, 12.799, 6.975], [8.925, 8.589, 9.224], [0.774, 1.498, 6.049], [2.725, 11.789, 11.92], [7.318, 9.595, 11.912], [8.125, 9.372, 0.73], [5.58, 8.306, 6.624], [11.677, 7.6, 13.079], [0.165, 0.43, 2.153], [12.519, 13.323, 12.083], [4.143, 5.689, 2.891]], "Se": [[10.846, 9.855, 8.126], [3.405, 9.975, 10.482], [9.682, 8.388, 4.687], [4.119, 2.861, 10.575], [4.571, 8.614, 0.374], [9.68, 5.729, 7.862], [9.243, 3.772, 0.358], [10.941, 12.149, 4.607], [7.925, 7.252, 2.058], [13.378, 9.598, 3.432], [8.618, 0.79, 2.86], [12.789, 11.281, 10.843], [2.528, 6.008, 11.357], [3.077, 1.531, 6.809], [12.269, 2.294, 1.968], [12.936, 4.988, 12.659], [0.687, 10.641, 7.231], [9.782, 6.477, 11.526], [13.25, 8.022, 10.107], [9.423, 10.279, 11.007], [5.71, 5.887, 12.608], [12.986, 6.959, 5.998], [2.712, 11.034, 2.256], [11.815, 6.539, 1.905], [13.082, 4.389, 8.698], [8.676, 13.242, 12.856], [7.156, 10.889, 2.272], [0.859, 8.707, 13.526], [6.075, 6.327, 9.243], [9.648, 4.464, 4.251], [2.339, 5.055, 1.353], [5.162, 13.55, 3.425], [7.789, 3.136, 10.927], [13.02, 0.633, 7.996], [2.068, 1.704, 1.319], [10.803, 2.648, 10.341], [5.845, 2.543, 0.809], [10.463, 9.853, 0.858], [6.489, 6.473, 5.407]]}}, "run_times": ["melt and quench on a learned NEP in LAMMPS, and an anneal on PET-MAD-S 1.6, 6 runs (100 atoms): 1,406 to 1,569 s each on 4 vCPUs (AMD EPYC).", "r²SCAN+rVV10 relaxation in VASP, 6 runs (100 atoms): 312 to 885 s each on 16 vCPUs (AMD EPYC, Intel Xeon).", "r²SCAN response to a field in VASP, 4 runs (100 atoms): 1,183 to 2,768 s each on 16 vCPUs (AMD EPYC).", "r²SCAN+rVV10 force constants in VASP, 4 runs (100 atoms): 508 to 693 s each on 16 vCPUs (AMD EPYC).", "r²SCAN+rVV10 elastic constants in VASP, 6 runs (100 atoms): 661 to 2,045 s each on 16 vCPUs (AMD EPYC, Intel Xeon).", "HSE06 levels in VASP, 4 runs (100 atoms): 117 to 323 s each on 16 vCPUs (AMD EPYC, Intel Xeon).", "r²SCAN optical spectrum in VASP, 4 runs (100 atoms): 354 to 814 s each on 16 vCPUs (AMD EPYC, Intel Xeon)."]}